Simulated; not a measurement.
{"formula": "ZnHfN2", "space_group": "I-42d", "property": "relaxed structure and formation energy", "method": {"name": "r²SCAN", "program": "dft", "known_error": "On compounds other than oxides and halides in our tests, it missed measured formation enthalpies by 0.06 eV per atom and volumes by 1.6% on average. Its competing phases and elements may have used one too. Put on one zero, their energies agreed within 0.13 meV per atom in nine of ten, but about one magnetic run in fifty ended in another state."}, "notes": ["A learned potential took the relaxation's first steps, and DFT finished it. No distortion of lower symmetry was looked for, except any that an order of spins or orbitals brings, so the crystal may be unstable against one.", "The values with spin–orbit coupling rest on a further run, with no atom moved. All the others leave it out.", "The hull is built from a list of measured and predicted phases of these elements, in the same method. Most of those were relaxed by a learned potential and then loosely by DFT, which in a few left the potential's cell as it was.", "In our tests the cohesive energies of 22 transition metals missed by 0.4 eV per atom on average, and a compound carries its elements' errors in proportion.", "The formation energy is relative to hcp Zn, hcp Hf and N₂ molecules.", "The gap in r²SCAN is typically 20 to 30% too narrow, by our tests."], "values": {"formation_energy_eV_per_atom": -1.088, "energy_above_hull_meV_per_atom": 86, "cohesive_energy_eV_per_atom": 5.44, "band_gap_eV": 2.55, "gap_is_direct": false, "least_direct_gap_eV": 3.09, "density_g_per_cm3": 8.4, "volume_Å3_per_atom": 13.44, "magnetic_order": "none", "formation_energy_with_spin_orbit_eV_per_atom": -1.088, "band_gap_with_spin_orbit_eV": 2.51, "least_direct_gap_with_spin_orbit_eV": 2.96, "dimensions_of_bonding": 3, "is_polar": false, "nearest_neighbours_Å": {"Hf–N": 2.05, "Zn–N": 2.07}, "neighbours": {"Zn": "4 N at 2.07 Å [ZnN₄ tetrahedron]", "Hf": "4 N at 2.05 Å, 8 Zn (4 at 3.32 and 4 at 3.38 Å) and 4 Hf at 3.38 Å [HfN₄ tetrahedron]", "N": "2 Hf at 2.05 Å and 2 Zn at 2.07 Å"}, "shortest_distances_of_other_pairs_Å": {"Zn–Zn": 3.38}, "lowest_mixture_of_other_formulas": [{"formula": "Hf3N4", "space_group": "Pnma", "share_of_atoms": 0.583, "formation_energy_eV_per_atom": -1.873, "structure_is_from": "the Materials Project"}, {"formula": "Zn3N2", "space_group": "Ia-3", "share_of_atoms": 0.417, "formation_energy_eV_per_atom": -0.029, "structure_is_from": "the Materials Project"}], "energy_above_that_mixture_meV_per_atom": 17}, "structure": {"cell": {"a": 4.701, "c": 9.727}, "sites": [["Zn", "4a", 0, 0, 0], ["Hf", "4b", 0, 0, 0.5], ["N", "8d", 0.2535, 0.25, 0.125]], "relaxed_in": "r²SCAN", "before_relaxation": {"source": "a calculated one from the Alexandria database", "space_group": "I-42d", "cell": {"a": 4.743, "c": 9.802}, "sites": [["Zn", "4a", 0, 0, 0], ["Hf", "4b", 0, 0, 0.5], ["N", "8d", 0.2561, 0.25, 0.125]]}}, "notes_on_the_results": {"notes": ["Through its 4 N, Zn shares corners with 4 Zn (Zn–N–Zn 110°) and 8 Hf. Through its 4 N, Hf shares corners with 8 Zn and 4 Hf (Hf–N–Hf 111°).", "The crystal lies 86 meV per atom above another structure of this formula, one from the Materials Project in space group P3m1. That structure has a formation energy of −1.174 eV per atom and 12.0 Å³ per atom, and is listed with 4 atoms in its primitive cell. On its own mesh of k-points, that structure's gap is 2.6 eV in r²SCAN.", "No moments survive from a start with parallel spins.", "The band gap is indirect, from a point near k = (0.37, 0.37, 0) to Γ. The least direct gap lies at Γ. Here k is in the reciprocal axes of the conventional cell."]}, "run_times": {"relaxation_and_ground_state": ["The learned potential PET-MAD, first guess at the structure, which DFT may not use (8 atoms): 17 s on 4 vCPUs (AMD EPYC).", "r²SCAN single point, 3 runs (8 atoms): from 7 s (75 k-points) to 13 s (400 k-points) on 4 vCPUs (AMD EPYC), summing to 29 s.", "r²SCAN relaxation (8 atoms, 75 k-points, 5 steps): 6 s on 4 vCPUs (AMD EPYC).", "r²SCAN single point with band energies, 2 runs (8 atoms, 75 k-points): 9 s (bands at 31 k-points) and 12 s (bands at 70 k-points) on 4 vCPUs (AMD EPYC).", "r²SCAN+SOC single point with band energies (8 atoms, 75 k-points, bands at 11 k-points): 17 s on 4 vCPUs (AMD EPYC).", "Together these used 6.0 vCPU-minutes."]}}